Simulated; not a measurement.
{"formula": "ZrNb5", "space_group": "Cmmm", "property": "surface energy and work function", "of": {"face": "(1 1 0)", "terminations": ["Zr, with Nb at 0.75 Å beneath it as cut", "Nb, with Nb at 0.65 Å and Nb at 1.39 Å beneath it as cut"]}, "method": {"name": "r²SCAN on a slab", "program": "dft", "known_error": "In our r²SCAN tests, work functions were 0.2 eV too low on average and up to 0.7 (37 faces of 16 crystals), and five elements' mean surface energies within 21% of measurement; compounds' are untested."}, "notes": ["The surface stress is rough: in our test on one face of a metal, it went from 0.8 to 1.9 N/m with the mesh and the thickness.", "The cut breaks 34.2 Nb–Nb (2.81 to 3.52 Å) and 26.6 Zr–Nb (2.94 to 3.34 Å) bonds per nm², for the two new faces together.", "The slab's two sides differ, so its energy and stress are their means, and any pair of numbers is in the order of the terminations.", "The slab is bare and stoichiometric. A learned potential (PET-OMat) chose its cut and starting positions, from which r²SCAN relaxed it, with its middle held. A reconstruction may have been missed, and no other thickness was tried."], "structure": {"cell": {"a": 4.725, "b": 10.081, "c": 4.722}, "sites": [["Zr", "2a", 0, 0, 0], ["Nb", "2c", 0.5, 0, 0.5], ["Nb", "4i", 0, 0.327, 0], ["Nb", "4j", 0, 0.1745, 0.5]], "relaxed_in": "r²SCAN", "starting_structure": "a calculated one from the Alexandria database", "slab": {"atoms": 24, "thickness_A": 17.1, "surface_cell": {"a": 4.72, "b": 5.57, "gamma": 90.0}}}, "values": {"mean_surface_energy_J_per_m2": 2.25, "work_function_eV": [3.44, 3.9], "mean_tensile_surface_stress_averaged_over_directions_N_per_m": 2.3, "outer_atoms_move_out_from_slab_middle_A": [{"Zr": -0.18}, {"Nb": -0.38}]}, "ground_state": {"method": "r²SCAN", "program": "dft", "energy_above_hull_meV_per_atom": 54, "magnetic_order": "none"}, "notes_on_the_results": {"notes": ["Another cut of this face gives 2.25 J/m²."]}, "run_times": {"this_property": ["The learned potential PET-OMat, first guess at the structure, which DFT may not use (6 atoms): 8 s on 4 vCPUs (AMD EPYC).", "The learned potential PET-OMat, screening and relaxations of candidate slabs, 4 runs (at most 112 atoms): from 37 s (1 face) to 3.0 min (14 faces) on 16 vCPUs (AMD EPYC), summing to 5.2 min.", "r²SCAN relaxation in a fixed cell, 4 runs (cell with vacuum): from 24 s (18 atoms, 64 k-points, 5 steps) to 1.7 min (24 atoms, 56 k-points, 6 steps) on 16 vCPUs, summing to 3.8 min.", "r²SCAN single point, 8 runs: from 9 s (6 atoms, 2,016 k-points) to 81 s (24 atoms, 120 k-points, cell with vacuum) on 16 vCPUs, summing to 4.9 min.", "Together these used 3.7 vCPU-hours.", "These runs were for 4 cuts of its faces together."]}}